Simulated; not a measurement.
{"formula": "NaNiIO6", "space_group": "P312", "property": "Seebeck coefficient against doping and temperature", "of": {"carriers": "holes"}, "method": {"name": "Boltzmann equation at a constant relaxation time, on r²SCAN's bands with spin–orbit coupling", "program": "The DFT code and BoltzTraP2 26.3.1", "known_error": "In our only tests with gaps over 1 eV in r²SCAN, on three oxides and TiCoSb, whose gaps reach 2.2 eV, it fell short of all 14 measured coefficients, typically by a third."}, "notes": ["BoltzTraP2 interpolated the bands from 55 k-points that symmetry leaves distinct, and misses further points near the edges by about 1 meV.", "Each mass is that of one parabolic band with as many holes and the same conductivity or Seebeck coefficient.", "The values without an axis are for grains of all orientations side by side.", "While one sign of carrier conducts, the coefficient depends on how the relaxation time changes with energy, and not on its length. The second set of values has scattering in proportion to the density of states, which in doped crystals missed measurements by more, nearly always falling short, and sometimes had the wrong sign.", "Doping only moves the Fermi level in the static crystal's bands, which is crude at 10²¹ per cm³. Phonon drag and polarons are left out, and whether the crystal can be so doped or so heated isn't calculated.", "The remaining notes are on the crystal's structure and ground state.", "The gap in r²SCAN is typically 20 to 30% too narrow, by our tests."], "caution": "Some of these results are doubtful; see the notes after them.", "structure": {"cell": {"a": 4.935, "c": 5.189}, "sites": [["Na", "1a", 0, 0, 0], ["Ni", "1d", "1/3", "2/3", 0.5], ["I", "1f", "2/3", "1/3", 0.5], ["O", "6l", 0.003, 0.3737, 0.7019]], "relaxed_in": "r²SCAN", "starting_structure": "a calculated one from the Materials Project"}, "values": {"net_doping_per_cm3": [1e+18, 1e+19, 1e+20, 1e+21], "seebeck_coefficient_microvolt_per_K": {"300 K": [730, 532, 337, 168], "600 K": [831, 633, 435, 242], "900 K": [864, 671, 473, 276]}, "seebeck_coefficient_with_scattering_by_density_of_states_microvolt_per_K": {"300 K": [637, 439, 245, 81], "600 K": [754, 556, 359, 174], "900 K": [811, 619, 421, 229]}, "seebeck_coefficient_by_axis_microvolt_per_K": {"a": {"300 K": [731, 533, 338, 168], "600 K": [833, 634, 437, 244], "900 K": [863, 670, 472, 274]}, "c": {"300 K": [727, 530, 335, 165], "600 K": [827, 628, 431, 238], "900 K": [869, 674, 476, 280]}}, "conductivity_over_relaxation_time_1e18_per_ohm_m_s": {"300 K": [0.0049, 0.049, 0.49, 4.4], "600 K": [0.0036, 0.036, 0.35, 3.4], "900 K": [0.0028, 0.028, 0.28, 2.7]}, "conductivity_over_relaxation_time_by_axis_1e18_per_ohm_m_s": {"a": {"300 K": [0.0054, 0.054, 0.53, 4.8], "600 K": [0.0039, 0.039, 0.39, 3.7], "900 K": [0.0031, 0.031, 0.31, 3.0]}, "c": {"300 K": [0.004, 0.04, 0.4, 3.5], "600 K": [0.0028, 0.028, 0.28, 2.6], "900 K": [0.0022, 0.022, 0.22, 2.1]}}, "undoped_seebeck_coefficient_microvolt_per_K": {"900 K": -148}, "undoped_seebeck_coefficient_with_scattering_by_density_of_states_microvolt_per_K": {"900 K": -291}, "undoped_seebeck_coefficient_by_axis_microvolt_per_K": {"a": {"900 K": -204}, "c": {"900 K": 52}}, "undoped_conductivity_over_relaxation_time_1e18_per_ohm_m_s": {"900 K": 0.00027}, "undoped_conductivity_over_relaxation_time_by_axis_1e18_per_ohm_m_s": {"a": {"900 K": 0.00032}, "c": {"900 K": 0.00018}}, "undoped_carriers_of_each_sign_per_cm3": {"900 K": 4.1e+16}, "fermi_level_below_the_valence_band_top_eV": {"300 K": [-0.15, -0.09, -0.03, 0.04], "600 K": [-0.37, -0.25, -0.14, -0.01], "900 K": [-0.62, -0.44, -0.26, -0.08]}, "conductivity_mass_in_electron_masses": {"300 K": [5.7, 5.7, 5.8, 6.5], "600 K": [7.9, 7.9, 8.0, 8.4], "900 K": [10, 10, 10, 11]}, "seebeck_mass_in_electron_masses": {"300 K": [6.2, 6.3, 6.4, 7.2], "600 K": [6.8, 6.8, 6.8, 6.9], "900 K": [6.1, 6.1, 6.1, 6.0]}, "highest_power_factor_over_relaxation_time_1e10_W_per_m_K2_s": {"300 K": 12, "600 K": 20, "900 K": 20}, "doping_at_that_power_factor_per_cm3": {"300 K": 1e+21, "600 K": 1e+21, "900 K": 1e+21}, "seebeck_coefficient_at_that_power_factor_microvolt_per_K": {"300 K": 168, "600 K": 242, "900 K": 276}, "gap_of_these_bands_eV": 1.72}, "ground_state": {"method": "r²SCAN", "program": "dft", "energy_above_hull_meV_per_atom": 0, "magnetic_order": "none"}, "notes_on_the_results": {"notes": ["The holes are so heavy that they may hop rather than move in bands, which the calculation assumes.", "The bands have a gap of 1.72 eV, against a gap of 1.75 eV without spin–orbit coupling.", "Within 0.3 eV of their top, the valence bands have maxima at a point near k = (0.33, 0.33, 0.04) (2 valleys, in one spin–orbit branch), at a point near k = (0.33, 0.33, 0.04) (2 valleys, in one spin–orbit branch, 0.05 eV lower) and at a point near k = (0.33, 0.33, 0.29) (2 valleys, 0.11 eV lower). Here k is in the reciprocal axes of the conventional cell. Valleys with a barrier of under 15 meV between them count as one. Where the coupling parts the spins, a valley that is named for a point may lie beside it.", "The undoped values hang on the gap, and the coefficient above all on the assumption that electrons and holes have the same relaxation time. At 900 K they hold only for a perfect crystal, since a real one's defects can outnumber so few carriers. At 900 K the coefficient can be tens of μV/K off, since the sums count no state over 18 kT from the Fermi level. At 300 and 600 K the gap is too wide for the sums to give them.", "The highest power factor is sought among the dopings of 10¹⁷ to 10²¹ per cm³ that give the coefficient the carriers' own sign, and leave the Fermi level within 0.5 eV of the gap. At 300, 600 and 900 K it is still rising at one of those limits."]}, "run_times": {"this_property": ["r²SCAN+SOC single point with band energies, 2 runs (9 atoms, 96 k-points): 11 s (bands at 40 k-points) and 15 s (bands at 55 k-points) on 16 vCPUs (Intel Xeon).", "BoltzTraP2, band interpolation and Boltzmann transport (9 atoms, 16 bands, 55 irreducible k-points): 11 s on 4 vCPUs (AMD EPYC).", "BoltzTraP2, band interpolation and search for valleys (9 atoms, 16 bands, 55 irreducible k-points): 3 s on 4 vCPUs (AMD EPYC).", "Together these used 7.9 vCPU-minutes."]}}